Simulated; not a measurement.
{"property": "core-level binding energies and their shifts (XPS)", "molecule": "B(OMe)3", "molecule_name": "trimethoxyborane", "structure_from": "One conformer of a single free molecule, which r²SCAN+rVV10 in our DFT code relaxed from the learned potential OrbMol's. Some such vapours are largely dimers, and some of these compounds may never have been made.", "series": ["Core levels of compounds of B, as free molecules, changing the ligands", "Core levels of the compounds M(OMe)3, as free molecules, changing the central atom M"], "definition": "A binding energy is the energy that takes one electron out of that atom's core shell, with the other electrons relaxed and the nuclei held, as in the main line of an X-ray photoelectron spectrum (XPS). It counts from the vacuum level. A shift is this line less the other, so that a positive one is a higher binding energy. Its initial-state part is the change in the depth of the shell's Kohn–Sham level without a hole, and its final-state part is the rest, which is negative where the hole is better screened. Satellites, multiplets and vibrations are left out.", "method": "Plane-wave PAW DFT in VASP 6.6.1, in r²SCAN, HSE06, RPBE and PBEsol, all on that one structure, with a cutoff of 450 eV, real-space projectors, Gaussian smearing of 0.05 eV and a cube 16 Å wide, with the Coulomb kernel cut off. The PAW files are B, C, O and H. Each energy is the difference of two self-consistent total energies, with and without the hole (ΔSCF). The hole is spherical and has no spin, and the rest of the core is frozen. The runs have no spin. The electron leaves the molecule. With a hole the bands' fillings are held, with few or no empty bands, so VASP's warnings of too few bands and of their order are expected. The energy is minimised until a step gains under 3 meV, or for at most 40 steps (twice, if those still gain over 30), in PBEsol from the ground state's orbitals, and then in each other functional from the last one's. That aims at the state which grows out of the ground state, though where the hole pulls an empty level down, electrons can drift into it. Charges are Bader's, from critic2, and count the hole's own. They're only a rough guide to a shift, since a hole makes its atom's basin swell, and the border between two atoms of one element moves easily.", "scale": "The calculation gives only differences, so each functional is made to match one measured line of each element, which no shift depends on: B 1s at 199.98 eV in BCl3 gas (as given by Beach, 1985); C 1s at 290.84 eV in CH4 gas (as given by Wang and Chong, 2025); O 1s at 539.9 eV in H2O gas (as given by Ozaki et al., 2016).", "known_errors": "Our lab check was on free molecules. r²SCAN missed 90 measured shifts between two gases or two atoms of one by 0.14 eV on average, or 7% of their mean size (HSE06 by 0.16 eV, RPBE by 0.21 eV and PBEsol by 0.17 eV), and by 0.8 at most, and had the right sign in 86 of the 86 of 0.2 eV or more. That met our own marks. On the molecules by which we chose the PAW files, r²SCAN's shifts differed on average from those of all-electron PySCF, whose whole core relaxes, by 0.10 eV for B (3%; 5 molecules; 0.12 eV in the final-state part alone), 0.05 eV for C (1%; 10 molecules; 0.03 eV in the final-state part alone) and 0.03 eV for O (2%; 8 molecules; 0.05 eV in the final-state part alone). A line also depends on its structure: bonds 0.02 Å shorter moved one molecule's Hf 4f by 0.22 eV.", "lines": [{"line": "B 1s", "atom": "B1", "which_is": "B bonded to 3 O", "atoms_like_it_with_itself": 1, "bond_lengths_ang": {"O": [1.36, 1.36, 1.36]}, "binding_energy_eV": {"r²SCAN": 197.83, "HSE06": 197.75, "RPBE": 197.85, "PBEsol": 197.83}, "shifts": [{"from": "free BCl3's B bonded to 3 Cl", "eV": {"r²SCAN": -2.15, "HSE06": -2.23, "RPBE": -2.13, "PBEsol": -2.15}, "initial-state_part_in_r²SCAN_eV": -2.92, "final-state_part_in_r²SCAN_eV": 0.77}], "in_r²SCAN": {"bader_charge_without_and_with_the_hole_e": [2.35, 2.08]}}, {"line": "C 1s", "atom": "C2", "which_is": "C bonded to 3 H and O", "atoms_like_it_with_itself": 3, "bond_lengths_ang": {"H": [1.09, 1.09, 1.09], "O": [1.42]}, "binding_energy_eV": {"r²SCAN": 292.21, "HSE06": 292.23, "RPBE": 292.1, "PBEsol": 292.17}, "shifts": [{"from": "free CH4's C bonded to 4 H", "eV": {"r²SCAN": 1.37, "HSE06": 1.39, "RPBE": 1.26, "PBEsol": 1.33}, "initial-state_part_in_r²SCAN_eV": 1.71, "final-state_part_in_r²SCAN_eV": -0.34}], "in_r²SCAN": {"bader_charge_without_and_with_the_hole_e": [0.52, -0.57]}}, {"line": "O 1s", "atom": "O3", "which_is": "O bonded to B and C", "atoms_like_it_with_itself": 3, "bond_lengths_ang": {"B": [1.36], "C": [1.42]}, "binding_energy_eV": {"r²SCAN": 538.34, "HSE06": 538.33, "RPBE": 538.24, "PBEsol": 538.45}, "shifts": [{"from": "free H2O's O bonded to 2 H", "eV": {"r²SCAN": -1.56, "HSE06": -1.57, "RPBE": -1.66, "PBEsol": -1.45}, "initial-state_part_in_r²SCAN_eV": -0.07, "final-state_part_in_r²SCAN_eV": -1.49}], "in_r²SCAN": {"bader_charge_without_and_with_the_hole_e": [-1.37, -0.76]}}], "agreement_of_the_functionals": {"shifts_whose_sign_they_agree_on": 3, "shifts_whose_sign_they_disagree_on": 0, "their_mean_span": "0.15 eV, or 9% of the shifts' mean size"}, "structure": {"about": "In Å. The atoms with lines are numbered.", "atoms": ["B1 0.00 0.00 0.00", "C2 -1.42 0.56 -1.86", "O3 -1.23 -0.06 -0.59", "C 2.30 0.69 0.01", "O 1.03 0.64 -0.62", "H 2.97 1.23 -0.66", "H 2.70 -0.31 0.18", "H 2.25 1.21 0.97", "H -2.45 0.39 -2.15", "H -0.76 0.12 -2.61", "H -1.22 1.63 -1.81", "C -0.89 -1.25 1.86", "O 0.20 -0.58 1.22", "H -0.52 -1.64 2.80", "H -1.71 -0.56 2.04", "H -1.25 -2.08 1.24"]}, "run_times": ["the ground state of a molecule in VASP, in PBEsol and then RPBE and then r²SCAN and then HSE06 (16 atoms): 173 s on 16 vCPUs (AMD EPYC).", "a core hole of a molecule in VASP, in PBEsol and then RPBE and then r²SCAN and then HSE06, 3 runs (16 atoms): 133 to 141 s each on 16 vCPUs (AMD EPYC, Intel Xeon)."]}